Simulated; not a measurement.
{"formula": "CuAu5", "space_group": "Cmmm", "property": "electric field gradients and quadrupole couplings", "method": {"name": "r²SCAN", "program": "dft", "known_error": "These runs use's own PAW data, which differ from the ground state's."}, "notes": ["The gradients are for atoms at rest. Vzz is the tensor's principal value of largest size. A coupling is the size of eQVzz/h, for the isotope's tabulated quadrupole moment Q (Stone, IAEA, INDC(NDS)-0833, 2021). A site's number counts its element's sites in the structure's order.", "Spin–orbit coupling is left out, which can move the gradients at and beside Au. In our tests it moved some heavy elements' by next to nothing, and Bi's in Bi₂Se₃ by over half."], "caution": "Some of these results are doubtful; see the notes after them.", "values": {"sites": {"Cu": {"Vzz_1e21_V_per_m2": null}, "Au1": {"Vzz_1e21_V_per_m2": -6.51, "asymmetry": 0.17, "Vzz_axis": "along b", "isotope": "197Au", "quadrupole_coupling_size_MHz": 86.1, "highest_NQR_line_MHz": 43.2}, "Au2": {"Vzz_1e21_V_per_m2": -4.08, "asymmetry": 0.2, "Vzz_axis": "along c", "isotope": "197Au", "quadrupole_coupling_size_MHz": 53.9, "highest_NQR_line_MHz": 27.1}, "Au3": {"Vzz_1e21_V_per_m2": -3.57, "asymmetry": 0.26, "Vzz_axis": "along a", "isotope": "197Au", "quadrupole_coupling_size_MHz": 47.3, "highest_NQR_line_MHz": 23.9}}}, "structure": {"cell": {"a": 4.042, "b": 12.314, "c": 4.007}, "sites": [["Cu", "2a", 0, 0, 0], ["Au", "2c", 0.5, 0, 0.5], ["Au", "4i", 0, 0.3387, 0], ["Au", "4j", 0, 0.1622, 0.5]], "relaxed_in": "r²SCAN", "starting_structure": "a calculated one from the Alexandria database"}, "ground_state": {"method": "r²SCAN", "program": "dft", "energy_above_hull_meV_per_atom": 9, "magnetic_order": "none"}, "notes_on_the_results": {"notes": ["In 10²¹ V/m², Vzz comes out as +0.08 (asymmetry 0.75) at Cu. That isn't given as a value, since it changes much with the k-points.", "At Au1, a coarser mesh of k-points changes the gradient by 5%.", "At Au2, a coarser mesh of k-points changes the gradient by 11%.", "At Au3, a coarser mesh of k-points changes the gradient by 12%.", "By Löwdin's projections in the DFT code, Au1's d orbitals hold 9.77 electrons, and dxy + dx²−y² − (dxz + dyz)/2 − dz² is +0.02, with z along the axis of Vzz; Au2's d orbitals hold 9.77 electrons, and dxy + dx²−y² − (dxz + dyz)/2 − dz² is +0.01, with z along the axis of Vzz; Au3's d orbitals hold 9.77 electrons, and dxy + dx²−y² − (dxz + dyz)/2 − dz² is +0.01, with z along the axis of Vzz. These counts move charge from anions to cations, so they compare only between sites with like neighbours, and to about 0.03 electron. A positive imbalance makes Vzz more positive, but uneven p orbitals, which aren't counted, often outweigh it.", "The gradient at Au1, Au2 and Au3 is less sure than the known error says. Those of linear gold(I) were 11 to 38% too small, and those of square-planar gold(III) up to 1.9 mm/s off, most of all where the measured one is near zero.", "The remaining notes are on the crystal's structure and ground state.", "Another structure of this formula, one from Alexandria in space group P4/mmm, lies 8 meV per atom below the crystal."]}, "run_times": {"this_property": ["r²SCAN single point with electric field gradients (6 atoms, 4,200 k-points): 52 s on 4 vCPUs (Intel Xeon).", "r²SCAN single point with electric field gradients on a coarser k-mesh as a check (6 atoms, 1,920 k-points): 29 s on 4 vCPUs (Intel Xeon).", "r²SCAN single point (6 atoms, 864 k-points): 28 s on 4 vCPUs (AMD EPYC).", "Together these used 7.3 vCPU-minutes."]}}